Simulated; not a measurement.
{"material": "amorphous Al₅₆Zr₃₉Ta₅ oxide", "nominal_atomic_percent": {"Al": 20.4, "O": 63.57, "Ta": 1.82, "Zr": 14.21}, "how_its_cells_were_made": "The learned potential PET-MAD-S 1.6 cooled 6 melts of about 99 atoms (starting temperature 3200 to 4200 K) at 69 to 91 K/ps, with its pressure corrected to DFT's, to 45% of their starting temperature, and then to 300 K in a few ps. VASP, in r²SCAN+rVV10 without spin, then relaxed each glass's atoms and volume at 0 K. Springs kept the hot anions from pairing. So fast a quench leaves more disorder than a real glass has, and the composition may really crystallise or unmix.", "cell": "Number 2 of 6. One cell's values scatter about the glass's.", "atoms_in_the_cell": {"Al": 20, "O": 63, "Ta": 2, "Zr": 14}, "structure": {"method": "A learned potential's quench, last relaxed in r²SCAN+rVV10 by our DFT code.", "cubic_cell_side_angstrom": 10.383, "positions_angstrom": {"Al": [[10.09, 7.1, 2.49], [6.21, 2.81, 7.17], [9.25, 4.79, 4.24], [2.92, 3.89, 0.09], [6.82, 4.05, 3.16], [1.5, 9.39, 3.69], [1.7, 4.85, 2.73], [1.81, 1.25, 9.7], [6.44, 1.58, 1.82], [4.9, 1.95, 9.41], [0.12, 5.18, 0.07], [9.07, 3.35, 7.03], [3.45, 6.83, 7.43], [7.63, 10.35, 0.08], [1.74, 4.14, 7.89], [9.29, 5.82, 7.81], [5.74, 7.35, 9.46], [8.71, 7.75, 9.99], [0.5, 9.69, 0.87], [3.99, 0.98, 6.28]], "O": [[9.75, 6.49, 9.34], [7.41, 7.83, 8.77], [0.91, 0.15, 8.56], [8.15, 1.21, 1.23], [2.88, 5.68, 3.85], [9.92, 8.78, 7.4], [4.91, 4.02, 3.4], [3.05, 7.97, 6.18], [7.49, 4.84, 4.75], [8.82, 7.23, 3.79], [2.34, 7.71, 8.53], [6.75, 9.02, 0.89], [7.92, 9.63, 3.86], [9.36, 9.41, 10.28], [3.05, 2.62, 1.32], [3.52, 0.76, 9.83], [0.61, 8.85, 5.12], [0.75, 4.0, 1.34], [8.7, 7.21, 1.29], [6.73, 7.94, 5.87], [7.65, 2.34, 6.31], [8.86, 6.54, 6.3], [3.03, 8.65, 3.54], [7.65, 0.12, 8.7], [2.36, 0.4, 6.31], [4.94, 6.25, 5.02], [6.46, 5.86, 10.09], [0.03, 4.51, 7.67], [0.67, 1.06, 0.71], [4.96, 1.58, 7.62], [1.8, 5.21, 9.56], [4.92, 0.59, 2.3], [9.87, 1.58, 3.49], [7.87, 4.7, 7.75], [4.09, 2.18, 5.04], [0.25, 5.64, 3.47], [9.47, 2.15, 8.32], [8.0, 10.1, 6.38], [5.39, 4.18, 6.49], [1.99, 0.73, 3.64], [0.31, 8.88, 2.45], [0.77, 6.59, 1.14], [8.92, 4.14, 0.05], [5.15, 6.84, 7.84], [5.93, 0.92, 0.14], [2.04, 3.37, 3.77], [3.09, 5.31, 1.36], [2.01, 2.87, 9.15], [10.03, 0.91, 6.07], [6.87, 2.11, 3.51], [5.03, 9.95, 5.97], [5.31, 7.97, 2.97], [2.09, 3.12, 6.42], [2.19, 9.08, 0.57], [8.67, 3.91, 2.78], [6.68, 2.75, 8.88], [4.43, 7.46, 0.43], [9.83, 3.5, 5.36], [2.86, 5.28, 7.03], [5.18, 9.14, 9.09], [4.55, 3.65, 9.77], [6.49, 3.35, 1.36], [6.58, 5.83, 2.53]], "Ta": [[9.4, 0.37, 7.85], [7.03, 4.13, 10.1]], "Zr": [[3.62, 4.31, 5.29], [2.44, 7.08, 0.08], [8.22, 1.13, 4.64], [7.27, 7.9, 2.6], [9.72, 2.52, 1.71], [4.49, 8.32, 4.8], [1.53, 9.1, 7.04], [3.55, 1.96, 3.02], [1.09, 2.02, 5.09], [6.4, 9.29, 7.45], [4.57, 5.97, 2.69], [6.64, 5.86, 6.25], [4.49, 9.7, 0.59], [8.95, 8.4, 5.48]]}}, "density": {"method": "The volume that VASP's r²SCAN+rVV10 gave after the learned potential's quench.", "known_error": "It was 4% from the measured density (root mean square) in 45 oxide glasses and dense films.", "g_per_cm3": 4.73}, "thermal_conductivity": {"method": "Calculated by the harmonic theory of Allen and Feldman, in r²SCAN+rVV10 without spin, by our plane-wave PAW DFT code. That relaxed the cell's atoms again at its volume, to 0.003 eV/Å, and found its force constants by perturbation theory, at 500 eV and Γ. They were interpolated to 4×4×4 wavevectors, with the long-ranged forces of the Born charges. A mode's diffusivity sums its couplings to the others by the heat flux, and we gave that sum's delta function a Gaussian's standard deviation of 1.4 meV, which is four spacings of the lower half of the modes. The modes have Bose–Einstein statistics, and the structure is frozen at every temperature. Anharmonicity, the long free paths of sound waves, any electrons' heat and a film's interfaces are left out.", "known_error": "It usually reads low, and it failed its check on films. For about 55 bulk oxide glasses at room temperature, it gave a median 0.8 of the measured value, and 0.65 to 1.1 for eight in ten. About a quarter of those were measured as diffusivities, which we multiplied by our own heat capacities. For 19 oxide and nitride films the median was 0.8 too, but that range was 0.5 to 1.6, and it predicted the changes between one laboratory's films no better than assuming none. In–Zn and In–Ga–Zn oxides read 0.45 to 0.75, and no oxide of Hf or Zr could be checked. Other temperatures are nearly unchecked, and the cold values can be much lower still, as Si₃N₄'s was at 100 K.", "at_300_k_w_per_m_k": 1.12, "along_x_y_and_z_at_300_k_w_per_m_k": [1.14, 1.11, 1.11], "by_temperature_w_per_m_k": {"100 K": 0.454, "150 K": 0.695, "200 K": 0.882, "250 K": 1.02, "300 K": 1.12, "400 K": 1.25, "500 K": 1.32, "600 K": 1.36}}, "dielectric_response": {"method": "Perturbation theory in r²SCAN+rVV10 by our DFT code, on a shifted 2×2×2 mesh, with the ions' part from the harmonic modes at Γ. One soft mode can dominate that part in a cell.", "known_error": "These weren't themselves checked against measurements. In 356 oxide cells both constants were a median 2% above those of a method in VASP, whose static constant erred by about 25% against measured oxides. That one was 1.6 to 1.8 times too high for five of nine films with much La or Zr, and only 0.4 to 0.6 of the four highest measured constants, those of Nb₂O₅, SrTa₂O₆, LaLuO₃ and a bismuth borate.", "electronic_dielectric_constant": 3.8, "static_dielectric_constant": 15.4, "mean_born_charges_e": {"Al": 3.04, "O": -2.2, "Ta": 5.25, "Zr": 4.82}}, "run_times": ["r²SCAN+rVV10 relaxation, perturbation theory with a field and Allen–Feldman sums in our DFT code (99 atoms): 387 s on 16 vCPUs (AMD EPYC)."]}